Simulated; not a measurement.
{"formula": "Zr3NiIr2Zn2Al", "space_group": "Amm2", "property": "optical response and colour of a metal", "method": {"name": "r²SCAN", "program": "dft", "known_error": "In our tests on 21 metals, its reflectance near 633 nm missed the measured one by 4 percentage points in the median, but by 19 to 28 in copper, TiN and AuAl₂, and in an earlier test by 38 in VN."}, "notes": ["The spectrum is that of independent particles, without local fields or spin–orbit coupling. The free electrons' damping isn't calculated, but taken as 0.1 eV. The transitions between bands are smeared by 0.1 eV, and their lifetimes, which would smooth peaks and dips, are left out.", "A reflectance is a flat surface's at normal incidence, and the colour is that of its mirror reflection in daylight. They and ε are means over polarisations. The film is free-standing and has that mean ε, and the sunlight is AM1.5G. The sphere is far smaller than the wavelength, and a value for a range is a mean over photon energy. The dip is the lowest clear local minimum from 390 to 750 nm, and its place is only rough.", "The lowest plasmon is taken as the first energy at which ε₁ rises through zero with an ε₂ under 2, or under 5 if that zero is sharp. The strongest peak of energy loss can lie far higher. Over 8 eV ε₁ often grazes zero, so the plasmon can be many eV wide, and another zero could have counted. Its energy hasn't been tested against measurement."], "values": {"unscreened_plasma_energy_of_free_electrons_eV": 3.65, "least_unscreened_plasma_energy_over_polarisations_eV": 2.57, "polarisation_of_plasmon_and_onset": "along a", "lowest_plasmon_eV": 16.3, "interband_onset_eV": null, "reflectance_percent": {"450 nm": 54, "550 nm": 57, "633 nm": 54, "650 nm": 53}, "permittivity_at_633_nm": {"ε1": 5.1, "ε2": 24}, "dip_in_reflectance": {"wavelength_nm": 660, "reflectance_percent": 53}, "interband_ε2": {"0.5 eV": 117, "0.75 eV": 47, "1 eV": 35, "1.25 eV": 22, "1.5 eV": 23, "2 eV": 25, "3 eV": 15, "5 eV": 9.4}, "colour_CIELAB": {"L*": 80, "a*": -2, "b*": 2, "C*": 3}, "sunlight_absorbed_by_an_opaque_piece_percent": 40, "daylight_through_a_10_nm_film_percent": 18, "width_of_hyperbolic_range_eV": 0.0, "absorption_of_a_small_sphere_in_water_um2_per_um3": {"400 to 700 nm": 13, "700 to 1350 nm": 5.3}, "mean_interband_ε2_from_800_to_2500_nm": 41}, "structure": {"cell": {"a": 3.408, "b": 12.393, "c": 7.07}, "sites": [["Zr", "2a", 0, 0, 0], ["Zr", "4d", 0, 0.204, 0.4042], ["Ni", "2a", 0, 0, 0.5985], ["Ir", "4e", 0.5, 0.1635, 0.1078], ["Zn", "4e", 0.5, 0.126, 0.7265], ["Al", "2b", 0.5, 0, 0.3583]], "relaxed_in": "r²SCAN", "starting_structure": "a calculated one from the Open Quantum Materials Database"}, "ground_state": {"method": "r²SCAN", "program": "dft", "energy_above_hull_meV_per_atom": 30, "magnetic_order": "none"}, "notes_on_the_results": {"notes": ["The free electrons' plasma energy is 3.65 eV (5.1 along a, 2.6 along b and 2.6 along c). The plasmon is given for light polarised along a, where the crystal conducts best. That polarisation's ε₁ first rises through zero at 1.67 eV, but with an ε₂ of 20 that is too damped to count as a plasmon. The lowest zero that is sharp, or has little loss, is the plasmon at 16.30 eV.", "For light polarised along a, the ε₂ of the transitions between bands is already over 1 at 0.3 eV, the lowest energy that is looked at, so no onset is given. A clear window, in which it stays under 1 just above the plasmon, is looked for only where the plasmon lies under 5 eV.", "At 633 nm, depending on the polarisation, it reflects 55% along a, 53% along b and 54% along c, a contrast of 3 points by the unrounded values.", "The absorption of a small sphere of it in water has no strong, clear peak between 0.5 and 5 eV, but rises to 56 μm² per μm³ by 5 eV. The sphere's plasmon needs ε₁ near −3.5 and a small ε₂.", "From 1.28 eV to 1.67 eV, ε₁ is negative for one polarisation and positive for another, and that is the widest of several such stretches. But to count as hyperbolic it has to be larger in size than ε₂ in both, and no such range is 0.05 eV wide. Within that stretch it comes nearest at 1.41 eV, where ε is −5.7 + 18i along a, 6.6 + 21i along b and 5.4 + 26i along c."]}, "run_times": {"this_property": ["r²SCAN single point with independent-particle optics (9 atoms, 396 k-points, 198-point k-mesh for the optics, 135 bands, k·p interpolation between the k-points): 1.7 min on 4 vCPUs (AMD EPYC)."]}}